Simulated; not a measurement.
{"formula": "AgGaSiSe4", "space_group": "I-4", "property": "dielectric response", "method": {"name": "r²SCAN perturbation theory for the field, and r²SCAN+rVV10 finite displacements for the vibrations, at 0 K", "program": "dft", "known_error": "In our tests against measurements, in r²SCAN, electronic permittivities over 5, in transition metals' compounds, were typically 16% too high (12 crystals), and static ones under 20 in those compounds were 13% off (10, mostly measured at room temperature)."}, "notes": ["The indices and the reflectance, at normal incidence, hold well below the gap and above the vibrations, and the polarisability is by Clausius and Mossotti's relation. A single permittivity is a mean over directions, and the single index and the reflectance follow from the mean electronic permittivity. The principal indices are listed lowest first, and the birefringence is their spread.", "Tensors have x along a and y in the plane of a and b, and a Born tensor is that of the atom at its site's listed position, with a row for each direction of the field.", "The listed frequencies are harmonic, at Γ and transverse, with each degenerate set given once. Stability away from Γ wasn't calculated.", "The static permittivity is for a cell that keeps its shape, so it leaves out any part from a piezoelectric strain.", "The remaining notes are on the crystal's structure and ground state.", "r²SCAN+rVV10 puts Cu's and Ag's filled d levels too high, so such a compound's gap is typically 0.6 to 1.1 eV too narrow, and can close."], "structure": {"cell": {"a": 5.749, "c": 10.253}, "sites": [["Ag", "2a", 0, 0, 0], ["Ga", "2c", 0, 0.5, 0.25], ["Si", "2b", 0, 0, 0.5], ["Se", "8g", 0.2146, 0.2336, 0.6346]], "relaxed_in": "r²SCAN+rVV10", "starting_structure": "a guess, made by putting other elements into a structure that a learned potential had relaxed, and scaling its cell"}, "values": {"static_permittivity": 9.51, "electronic_permittivity": 6.95, "ionic_permittivity": 2.56, "refractive_index": 2.64, "principal_refractive_indices": [2.63, 2.64, 2.64], "birefringence": 0.01, "reflectance_below_the_gap": 0.203, "electronic_polarisability_Å3_per_formula_unit": 26.9, "static_permittivity_tensor": [[9.26, 0, 0], [0, 9.26, 0], [0, 0, 10.0]], "electronic_permittivity_tensor": [[6.97, 0, 0], [0, 6.97, 0], [0, 0, 6.92]], "born_charges_e": [{"site": "Ag", "mean": 1.03, "tensor": [[1.19, -0.04, 0], [0.04, 1.19, 0], [0, 0, 0.73]]}, {"site": "Ga", "mean": 2.74, "tensor": [[2.64, -0.46, 0], [0.46, 2.64, 0], [0, 0, 2.94]]}, {"site": "Si", "mean": 2.76, "tensor": [[2.68, 0.97, 0], [-0.97, 2.68, 0], [0, 0, 2.92]]}, {"site": "Se", "mean": -1.63, "tensor": [[-1.97, -0.35, -0.74], [-0.12, -1.28, -0.04], [-0.67, 0.14, -1.65]]}], "infrared_active_frequencies_cm-1": [50, 71, 122, 126, 150, 183, 213, 247, 399, 416], "permittivity_that_each_adds": [0.22, 0.03, 0.39, 0.05, 0.32, 0.06, 0.37, 0.5, 0.44, 0.19], "other_optical_frequencies_cm-1": [135, 180, 223], "highest_polar_longitudinal_frequency_cm-1": 434}, "ground_state": {"method": "r²SCAN+rVV10", "program": "dft", "energy_above_hull_meV_per_atom": 0, "magnetic_order": "none"}, "notes_on_the_results": {"notes": ["Of the 2.56 that the ions add to the mean permittivity, 0.50 comes from the vibration at 247 cm⁻¹ (kinetic energy 54% Ga and 45% Se), 0.44 from that at 399 cm⁻¹ (82% Si and 17% Se) and 0.39 from that at 122 cm⁻¹ (61% Se and 35% Ga). The lowest vibration that adds 0.1 or more is at 50 cm⁻¹ (45% Ag, 44% Se and 10% Ga), and adds 0.22. The polar vibrations' mean frequency, weighted by what each adds and taken over inverse squares, is 127 cm⁻¹.", "The lowest optical vibration's kinetic energy is 45% Ag, 44% Se and 10% Ga, and the highest one's 84% Si and 15% Se."]}, "run_times": {"this_property": ["r²SCAN+rVV10 finite-difference Γ-point phonons with their ground state (7 atoms, 5×5×5 k-mesh): 44 s on 16 vCPUs (AMD EPYC).", "r²SCAN DFPT permittivity and Born charges with their ground state (7 atoms, 5×5×5 k-mesh, further k-points of its own for the field's response): 17 s on 16 vCPUs (AMD EPYC).", "Together these used 16 vCPU-minutes."]}}